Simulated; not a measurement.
{"formula": "LiYIn2Cl6", "space_group": "P2_1/c", "property": "electric field gradients and quadrupole couplings", "method": {"name": "r²SCAN+rVV10", "program": "dft", "known_error": "In our tests on 74 crystals, 83 quadrupole couplings of various elements lay typically 10% from the measured ones, and within 25% four times in five, though small ones can be far off."}, "notes": ["The gradients are for atoms at rest. Vzz is the tensor's principal value of largest size. A coupling is the size of eQVzz/h, for the isotope's tabulated quadrupole moment Q (Stone, IAEA, INDC(NDS)-0833, 2021). A site's number counts its element's sites in the structure's order.", "Spin–orbit coupling is left out, which can move the gradients at and beside In. In our tests it moved some heavy elements' by next to nothing, and Bi's in Bi₂Se₃ by over half.", "The remaining notes are on the crystal's structure and ground state.", "The gap of a halide in r²SCAN+rVV10 is typically 25 to 35% too narrow, by our tests."], "structure": {"cell": {"a": 7.088, "b": 7.192, "c": 12.426, "beta": 124.63}, "sites": [["Li", "2a", 0, 0, 0], ["Y", "2d", 0.5, 0, 0.5], ["In", "4e", 0.2413, 0.0481, 0.7471], ["Cl", "4e", 0.1693, 0.2069, 0.4712], ["Cl", "4e", 0.2641, 0.7005, 0.4708], ["Cl", "4e", 0.3083, 0.0067, 0.2466]], "relaxed_in": "r²SCAN+rVV10", "starting_structure": "a calculated one from the Alexandria database"}, "values": {"sites": {"Li": {"Vzz_1e21_V_per_m2": 0.012, "asymmetry": 0.47, "isotope": "7Li", "quadrupole_coupling_size_MHz": 0.012, "highest_NQR_line_MHz": 0.006}, "Y": {"Vzz_1e21_V_per_m2": 0.64, "asymmetry": 0.17}, "In": {"Vzz_1e21_V_per_m2": 1.6, "asymmetry": 0.75, "isotope": "115In", "quadrupole_coupling_size_MHz": 29.9, "highest_NQR_line_MHz": 4.74}, "Cl1": {"Vzz_1e21_V_per_m2": 2.86, "asymmetry": 0.34, "Vzz_axis": "towards a neighbouring Y", "isotope": "35Cl", "quadrupole_coupling_size_MHz": 5.65, "highest_NQR_line_MHz": 2.88}, "Cl2": {"Vzz_1e21_V_per_m2": 3.09, "asymmetry": 0.32, "Vzz_axis": "towards a neighbouring Y", "isotope": "35Cl", "quadrupole_coupling_size_MHz": 6.11, "highest_NQR_line_MHz": 3.11}, "Cl3": {"Vzz_1e21_V_per_m2": 2.68, "asymmetry": 0.56, "Vzz_axis": "towards a neighbouring Y", "isotope": "35Cl", "quadrupole_coupling_size_MHz": 5.29, "highest_NQR_line_MHz": 2.78}}}, "ground_state": {"method": "r²SCAN+rVV10", "program": "dft", "energy_above_hull_meV_per_atom": 20, "magnetic_order": "none"}, "notes_on_the_results": {"notes": ["By Löwdin's projections, Cl1's p orbital along the axis of Vzz holds 1.82 electrons, and the two across it 1.84 each on average; Cl2's p orbital along the axis of Vzz holds 1.81 electrons, and the two across it 1.85 each on average; Cl3's p orbital along the axis of Vzz holds 1.82 electrons, and the two across it 1.84 each on average. These counts move charge from anions to cations, so they compare only between sites with like neighbours, and to about 0.03 electron. In our tests an imbalance of under 0.2 electron followed the gradient poorly."]}, "run_times": {"this_property": ["r²SCAN+rVV10 single point with electric field gradients (20 atoms, 72 k-points): 13 s on 16 vCPUs (Intel Xeon).", "r²SCAN+rVV10 single point (20 atoms, 72 k-points): 31 s on 16 vCPUs (Intel Xeon).", "Together these used 12 vCPU-minutes."]}}